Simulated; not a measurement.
{"formula": "AlTe", "space_group": "P6_3/mmc", "property": "electric field gradients and quadrupole couplings", "method": {"name": "r²SCAN+rVV10", "program": "dft", "known_error": "In our tests on 74 crystals, 83 quadrupole couplings of various elements lay typically 10% from the measured ones, and within 25% four times in five, though small ones can be far off."}, "notes": ["The gradients are for atoms at rest. Vzz is the tensor's principal value of largest size. A coupling is the size of eQVzz/h, for the isotope's tabulated quadrupole moment Q (Stone, IAEA, INDC(NDS)-0833, 2021).", "Spin–orbit coupling is left out, which can move the gradients at and beside Te. In our tests it moved some heavy elements' by next to nothing, and Bi's in Bi₂Se₃ by over half.", "The remaining notes are on the crystal's structure and ground state.", "Without spin–orbit coupling, a narrow gap in r²SCAN+rVV10 of a compound of Sb, Te, Hg or Tl can be too wide as well as too narrow."], "structure": {"cell": {"a": 4.08, "c": 17.404}, "sites": [["Al", "4f", "1/3", "2/3", 0.1764], ["Te", "4f", "1/3", "2/3", 0.6035]], "relaxed_in": "r²SCAN+rVV10", "starting_structure": "a calculated one, made by putting other elements into a structure from the Materials Project or the Crystallography Open Database and relaxing it with the learned potential PET-OMat"}, "values": {"sites": {"Al": {"Vzz_1e21_V_per_m2": -3.37, "asymmetry": 0.0, "Vzz_axis": "along c (towards a neighbouring Al)", "isotope": "27Al", "quadrupole_coupling_size_MHz": 12.0, "highest_NQR_line_MHz": 3.59}, "Te": {"Vzz_1e21_V_per_m2": -13.5, "asymmetry": 0.0}}}, "ground_state": {"method": "r²SCAN+rVV10", "program": "dft", "energy_above_hull_meV_per_atom": 2, "magnetic_order": "none"}, "notes_on_the_results": {"notes": ["By Löwdin's projections, Al's p orbital along the axis of Vzz holds 0.79 electrons, and the two across it 0.55 each on average. These counts move charge from anions to cations, so they compare only between sites with like neighbours, and to about 0.03 electron. In our tests such counts followed large changes of a gradient, but not always those of about 10%."]}, "run_times": {"this_property": ["r²SCAN+rVV10 single point with electric field gradients (8 atoms, 243 k-points): 9 s on 4 vCPUs (AMD EPYC).", "r²SCAN+rVV10 single point (8 atoms, 243 k-points): 11 s on 4 vCPUs (AMD EPYC).", "Together these used 80 vCPU-seconds."]}}